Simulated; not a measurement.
{"formula": "TmRh2Si2", "space_group": "I4/mmm", "property": "optical response and colour of a metal", "method": {"name": "r²SCAN", "program": "our DFT code", "known_error": "In our tests on 21 metals, its reflectance near 633 nm missed the measured one by 4 percentage points in the median, but by 19 to 28 in copper, TiN and AuAl₂, and in an earlier test by 38 in VN."}, "notes": ["The spectrum is that of independent particles, without local fields or spin–orbit coupling. The free electrons' damping isn't calculated, but taken as 0.1 eV. The transitions between bands are smeared by 0.1 eV, and their lifetimes, which would smooth peaks and dips, are left out.", "A reflectance is a flat surface's at normal incidence, and the colour is that of its mirror reflection in daylight. They and ε are means over polarisations. The film is free-standing and has that mean ε, and the sunlight is AM1.5G. The sphere is far smaller than the wavelength, and a value for a range is a mean over photon energy.", "The 4f electrons of Tm are held in the core, so every transition from or to them is missing.", "The lowest plasmon is taken as the first energy at which ε₁ rises through zero with an ε₂ under 2, or under 5 if that zero is sharp. The strongest peak of energy loss can lie far higher. Over 8 eV ε₁ often grazes zero, so the plasmon can be many eV wide, and another zero could have counted. Its energy hasn't been tested against measurement.", "The remaining notes are on the crystal's structure and ground state.", "Tm is calculated as trivalent, with its 4f electrons held in the core, so their moment and levels are left out. Its PAW file is pslibrary's, regenerated with an added f projector that was set by agreement with VASP."], "structure": {"cell": {"a": 4.016, "c": 9.872}, "sites": [["Tm", "2a", 0, 0, 0], ["Rh", "4d", 0, 0.5, 0.25], ["Si", "4e", 0, 0, 0.3788]], "relaxed_in": "r²SCAN", "starting_structure": "a calculated one from the Materials Project"}, "values": {"unscreened_plasma_energy_of_free_electrons_eV": 4.43, "least_unscreened_plasma_energy_over_polarisations_eV": 3.83, "polarisation_of_plasmon_and_onset": "along c", "lowest_plasmon_eV": 17.06, "interband_onset_eV": null, "reflectance_percent": {"450 nm": 44, "550 nm": 55, "633 nm": 58, "650 nm": 59}, "permittivity_at_633_nm": {"ε1": -3.0, "ε2": 18}, "interband_ε2": {"0.5 eV": 42, "0.75 eV": 37, "1 eV": 36, "1.25 eV": 26, "1.5 eV": 21, "2 eV": 17, "3 eV": 9.5, "5 eV": 7.2}, "plasmonic_quality_−ε1/ε2_at_633_nm": 0.17, "colour_CIELAB": {"L*": 79, "a*": -4, "b*": 10, "C*": 11}, "sunlight_absorbed_by_an_opaque_piece_percent": 42, "daylight_through_a_10_nm_film_percent": 28, "width_of_hyperbolic_range_eV": 0.0, "absorption_of_a_small_sphere_in_water_um2_per_um3": {"400 to 700 nm": 22, "700 to 1350 nm": 4.8}, "mean_interband_ε2_from_800_to_2500_nm": 32}, "ground_state": {"method": "r²SCAN", "program": "our DFT code", "energy_above_hull_meV_per_atom": 0, "magnetic_order_without_4f_moments": "none"}, "notes_on_the_results": {"notes": ["The free electrons' plasma energy is 4.43 eV (3.8 across c and 5.4 along c). The plasmon is given for light polarised along c, where the crystal conducts best. That polarisation's ε₁ first rises through zero at 2.88 eV, but with an ε₂ of 4.5 that is too damped to count as a plasmon. With such a loss a zero counts only if its width is under a fifth of its energy, and this one's width is 0.77 eV. The lowest zero that is sharp, or has little loss, is the plasmon at 17.06 eV.", "For light polarised along c, the ε₂ of the transitions between bands is already over 1 at 0.3 eV, the lowest energy that is looked at, so no onset is given. A clear window, in which it stays under 1 just above the plasmon, is looked for only where the plasmon lies under 5 eV.", "At 633 nm, depending on the polarisation, it reflects 55% across c and 63% along c, a contrast of 8 points.", "Between 0.5 and 5 eV, a small sphere of it in water absorbs with its most prominent peak at 2.70 eV, where its cross-section for each volume is 34 μm² per μm³ and ε is −2.4 + 4.7i for the polarisation that absorbs most. By 5 eV that cross-section has risen further, to 52. The sphere's plasmon needs ε₁ near −3.5 and a small ε₂.", "From 0.69 eV to 1.90 eV, ε₁ is negative for one polarisation and positive for another, and that is the widest of several such stretches. But to count as hyperbolic it has to be larger in size than ε₂ in both, and no such range is 0.05 eV wide. Within that stretch it comes nearest at 0.92 eV, where ε is 13 + 30i across c and −42 + 57i along c."]}, "run_times": {"this_property": ["Our DFT code, r²SCAN single point with independent-particle optics (5 atoms, 864 k-points, 40 empty bands): 4.2 min on 4 vCPUs (AMD EPYC)."]}}